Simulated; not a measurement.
{"formula": "Ba2ZnSn2", "space_group": "C2/m", "property": "Bader charges", "method": {"name": "r²SCAN, with Bader's analysis of the density", "program": "our DFT code", "known_error": "In our tests on over 100 crystals, our DFT code's and VASP's mean charges of an element differed by 0.01 e in the median, and by about 0.3 e at most, in perchlorates, where our DFT code's match a calculation with all the electrons."}, "notes": ["Sites are numbered by element in the order of the structure's list, and are given only where an element's atoms differ by 0.05 e or more.", "A Bader charge is not an oxidation state: in a salt it's usually smaller, and in an alloy it also counts how the atoms share the space.", "Our own script averages the atoms' charges, and gives any maximum of the density on a bond between two like atoms of a non-metal or metalloid to those atoms.", "Electrons between the atoms, as in an electride, count as an atom's unless the density has a maximum there.", "The values leave out spin–orbit coupling."], "structure": {"cell": {"a": 12.802, "b": 4.882, "c": 12.36, "beta": 115.7}, "sites": [["Ba", "4i", 0.1033, 0, 0.4058], ["Ba", "4i", 0.2927, 0, 0.8514], ["Zn", "4i", 0.4418, 0, 0.1876], ["Sn", "4i", 0.0436, 0, 0.9102], ["Sn", "4i", 0.3887, 0, 0.3823]], "relaxed_in": "r²SCAN", "starting_structure": "a calculated one from the Alexandria database"}, "values": {"mean_charges_e": {"Ba": 1.22, "Zn": -0.27, "Sn": -1.08}, "charges_of_unlike_sites_e": {"Ba1": 1.17, "Ba2": 1.26, "Sn1": -0.93, "Sn2": -1.23}, "mean_basin_volumes_Å3": {"Ba": 31.4, "Zn": 25.7, "Sn": 42.8}}, "ground_state": {"method": "r²SCAN", "program": "our DFT code", "energy_above_hull_meV_per_atom": 70, "magnetic_order": "none"}, "run_times": {"this_property": ["Our DFT code, r²SCAN single point with Bader charges (10 atoms, 288 k-points): 12 s on 16 vCPUs (AMD EPYC)."]}}